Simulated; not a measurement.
{"formula": "KZn2(BO3)Cl2", "space_group": "R32", "property": "point defect", "of": {"defect": "Cl vacancy"}, "method": {"name": "DD-RSH-CAM supercell at one k-point, with the atoms held where r²SCAN left them after a search in PBEsol, and corrected for its size", "program": "VASP 6.6.1, with our DFT code for the band gap and the permittivities, and pydefect 0.10.1 for the correction", "known_error": "Seven anion vacancies' levels were 0.2 eV from measured ones on average."}, "notes": ["Charges from +1 to −1 were calculated, in a supercell of 54 atoms whose images lie 9.9 Å apart. There, at one mean-value k-point, away from Γ, VASP relaxed five defect structures with PBEsol, and then, with r²SCAN, the best at each charge that the defect held. A relaxation stops, often at its first step in the second functional, once it is predicted to gain under 4 meV more in the first or 8 meV in the second, and that gain is counted. One that runs out of steps may have up to 50 meV left. The size correction (after Kumagai and Oba) uses a static permittivity of 4.6 to 5.6 by axis.", "In our tests on nine oxides of Zn, Cd or main-group metals, DD-RSH-CAM's gap was always wider than the measured one, by 0.7 eV on average. So this gap may be too wide, and levels may lie nearer one edge or both than is given.", "The remaining notes are on the crystal's structure and ground state.", "The gap in r²SCAN is typically 20 to 30% too narrow, by our tests."], "structure": {"cell": {"a": 4.948, "c": 26.383}, "sites": [["K", "3a", 0, 0, 0], ["Zn", "6c", 0, 0, 0.1944], ["B", "3b", 0, 0, 0.5], ["O", "9e", 0.2774, 0, 0.5], ["Cl", "6c", 0, 0, 0.2798]], "relaxed_in": "r²SCAN", "starting_structure": "a calculated one from the Materials Project"}, "values": {"host_band_gap_eV": 8.68, "stable_charges": [1, 0, -1], "transition_levels": [{"charges": "+1/0", "above_valence_band_eV": 6.3, "below_conduction_band_eV": 2.38}, {"charges": "0/-1", "above_valence_band_eV": 7.11, "below_conduction_band_eV": 1.57}]}, "ground_state": {"method": "r²SCAN", "program": "our DFT code", "energy_above_hull_meV_per_atom": 0, "magnetic_order": "none"}, "notes_on_the_results": {"notes": ["VASP then ran DD-RSH-CAM on three of the defect's structures and on the perfect cell, with the atoms held. Those are the states that were stable in r²SCAN or might become so, and the hybrid hasn't tested any other charge. The valence-band top is the perfect cell's highest level, moved by r²SCAN's step from its k-point to the true top, and the gap of 8.7 eV is DD-RSH-CAM's by our DFT code. DD-RSH-CAM's share of exact exchange falls from 100% at short range to 42% at long range, which is the inverse of the crystal's electronic permittivity, and is half way between at 0.4 Å.", "As the Fermi level rises through the gap, the defect's charge goes from +1 to 0, then −1. (+1/0) lies 6.30 eV above the valence-band top and 2.38 eV below the conduction-band bottom. (0/−1) lies 7.11 eV above the valence-band top and 1.57 eV below the conduction-band bottom.", "Counting from the valence-band top, the study from r²SCAN's energies, in HSE06's gap of 5.6 eV, has (+1/0) at 3.96 eV; (0/−1) at 4.60 eV. That puts (+1/0) 1.63 eV and (0/−1) 0.99 eV below HSE06's conduction-band bottom.", "At a charge of +1, its nearest Zn (at first 2.25 Å away) moves about 0.6 Å outwards. At a charge of 0, with one unpaired electron and 63% of the atoms' spin on one Zn, its nearest Zn (at first 2.25 Å away) moves about 0.3 Å inwards. At a charge of −1, its nearest Zn (at first 2.25 Å away) moves about 0.7 Å inwards."]}, "run_times": {"this_property": ["Our DFT code, r²SCAN DFPT permittivity and Born charges with their ground state (9 atoms, 50 k-points, further k-points of its own for the field's response): 7 s on 16 vCPUs (AMD EPYC).", "Our DFT code, RPA@r²SCAN dielectric matrix at one q-point with its ground state (9 atoms, 4 k-points, 778 empty bands, 150 eV screening cutoff): 8 s on 16 vCPUs (AMD EPYC).", "Our DFT code, DD-RSH-CAM single point (9 atoms, 32 k-points): 33 s on 16 vCPUs (Intel Xeon).", "Our DFT code, DD-RSH-CAM's screened stand-in single point with band energies (9 atoms, 32 k-points, bands at 1 k-point): 23 s on 16 vCPUs (AMD EPYC).", "Our DFT code, r²SCAN single point (9 atoms, 50 k-points): 5 s on 4 vCPUs (AMD EPYC).", "Our DFT code, HSE06 single point with band energies (9 atoms, 32 k-points, bands at 1 k-point): 23 s on 16 vCPUs (AMD EPYC).", "Our DFT code, r²SCAN single point with band energies (9 atoms, 108 k-points, bands at 4 k-points): 5 s on 4 vCPUs (AMD EPYC).", "Our DFT code, r²SCAN DFPT Γ-point phonons, permittivity and Born charges with their ground state (9 atoms, 50 k-points, further k-points of its own for the field's response): 16 s on 16 vCPUs (AMD EPYC).", "pydefect, finite-size charge corrections, 6 runs: 2 to 3 s each on 4 vCPUs, summing to 13 s.", "Its runs, timed or not, include those on the perfect crystal, and the semilocal search for the defect's structures."]}}